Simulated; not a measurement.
{"formula": "C16H20BrN", "space_group": "P2_1", "property": "Bader charges", "method": {"name": "r²SCAN+rVV10, with Bader's analysis of the density", "program": "our DFT code", "known_error": "In our tests on over 100 crystals, our DFT code's and VASP's mean charges of an element differed by 0.01 e in the median, and by about 0.3 e at most, in perchlorates, where our DFT code's match a calculation with all the electrons."}, "notes": ["Sites are numbered by element in the order of the structure's list, and are given only where an element's atoms differ by 0.05 e or more.", "A Bader charge is not an oxidation state: in a salt it's usually smaller, and in an alloy it also counts how the atoms share the space.", "Our own script averages the atoms' charges, and gives any maximum of the density on a bond between two like atoms of a non-metal or metalloid to those atoms.", "The remaining notes are on the crystal's structure and ground state.", "In a crystal of molecules, the gap in r²SCAN+rVV10 was typically 35 to 45% narrower than by G₀W₀ in our tests."], "structure": {"cell": {"a": 9.37, "b": 6.515, "c": 11.125, "beta": 88.86}, "sites": [["C", "2a", 0.0661, 0, 0.2777], ["C", "2a", 0.0884, 0.5155, 0.7555], ["C", "2a", 0.0912, 0.2199, 0.3172], ["C", "2a", 0.0918, 0.8655, 0.3896], ["C", "2a", 0.1286, 0.7213, 0.739], ["C", "2a", 0.1309, 0.0614, 0.0568], ["C", "2a", 0.1688, 0.7118, 0.1443], ["C", "2a", 0.1671, 0.9419, 0.1698], ["C", "2a", 0.1855, 0.3734, 0.7973], ["C", "2a", 0.2273, 0.275, 0.3746], ["C", "2a", 0.241, 0.9015, 0.4383], ["C", "2a", 0.26, 0.1243, 0.4783], ["C", "2a", 0.2648, 0.7892, 0.7649], ["C", "2a", 0.3217, 0.4446, 0.8239], ["C", "2a", 0.3625, 0.6483, 0.809], ["C", "2a", 0.4079, 0.1682, 0.5259], ["H", "2a", 0.0136, 0.9085, 0.4596], ["H", "2a", 0.0285, 0.0117, 0.0219], ["H", "2a", 0.0611, 0.6505, 0.137], ["H", "2a", 0.0721, 0.7046, 0.3676], ["H", "2a", 0.1252, 0.2271, 0.0729], ["H", "2a", 0.1576, 0.2133, 0.809], ["H", "2a", 0.2219, 0.6253, 0.2145], ["H", "2a", 0.1807, 0.152, 0.5505], ["H", "2a", 0.2128, 0.0338, -0.0123], ["H", "2a", 0.2252, 0.6822, 0.0591], ["H", "2a", 0.2237, 0.4331, 0.4073], ["H", "2a", 0.2571, 0.8009, 0.5156], ["H", "2a", 0.275, 0.9862, 0.1954], ["H", "2a", 0.2953, 0.9479, 0.7516], ["H", "2a", 0.3154, 0.2646, 0.3081], ["H", "2a", 0.3235, 0.8606, 0.3711], ["H", "2a", 0.4134, 0.3226, 0.5638], ["H", "2a", 0.4369, 0.0595, 0.5962], ["H", "2a", 0.469, 0.6968, 0.8324], ["H", "2a", 0.4887, 0.1572, 0.4537], ["N", "2a", 0.0175, 0.8408, 0.6921], ["Br", "2a", 0.4595, 0.2573, 0.8841]], "relaxed_in": "r²SCAN+rVV10", "starting_structure": "a measured one from the Crystallography Open Database"}, "values": {"mean_charges_e": {"C": 0.06, "H": 0.02, "N": -1.25, "Br": -0.11}, "charges_of_unlike_sites_e": {"C1": 0.03, "C2": -0.03, "C3": 0.67, "C4": 0.0, "C5": 0.36, "C6": -0.03, "C7": -0.02, "C8": 0.07, "C9": 0.01, "C10": 0.01, "C11": 0.01, "C12": 0.06, "C13": -0.02, "C14": -0.12, "C15": 0.0, "C16": -0.02, "H1": 0.02, "H2": 0.01, "H3": 0.01, "H4": 0.04, "H5": 0.0, "H6": 0.08, "H7": 0.0, "H8": 0.01, "H9": 0.01, "H10": 0.01, "H11": 0.03, "H12": 0.01, "H13": -0.01, "H14": 0.07, "H15": 0.02, "H16": 0.0, "H17": 0.01, "H18": 0.0, "H19": 0.06, "H20": 0.0}, "mean_basin_volumes_Å3": {"C": 9.1, "H": 6.7, "N": 15.9, "Br": 37.2}}, "ground_state": {"method": "r²SCAN+rVV10", "program": "our DFT code", "energy_above_hull_meV_per_atom": 151, "magnetic_order": "none"}, "notes_on_the_results": {"notes": ["The remaining notes are on the crystal's structure and ground state.", "Its volume ends 9% smaller than in the measured structure from which it began. The calculation leaves out thermal and zero-point expansion."]}, "run_times": {"this_property": ["Our DFT code, r²SCAN+rVV10 single point with Bader charges (76 atoms, 60 k-points): 43 s on 16 vCPUs (AMD EPYC)."]}}